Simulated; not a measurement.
{"material": "amorphous Sb₁₉As₁₁Te₇₀", "family": "infrared chalcogenide glasses", "design": {"base": "Te", "second": "As", "second_percent": 11, "third": "Sb", "third_percent": 19, "fourth": null, "fourth_percent": 0}, "nominal_atomic_percent": {"As": 11.0, "Sb": 19.0, "Te": 70.0}, "method": "One cell of this glass, which learned potentials quenched from the melt and DFT then relaxed. One cell's values scatter about the glass's. The melts were cooled under a load, which was chosen to bring six trial glasses near their measured densities. So fast a quench leaves more disorder than a real glass has, and the composition may really crystallise or unmix. VASP then calculated the cells in r²SCAN+rVV10 at one k-point, without spin. A cell counts as relaxed if no force is over 0.15 eV/Å. A learned potential proposes how the ions follow a strain or a field, and directions in which it slides are pinned. That can leave one cell's modulus a fifth too high. The moduli are Voigt's averages, an upper bound. Neighbours are counted within 0.4 Å of the sum of their covalent radii but not across four-membered rings, and their means are over the atoms. The mean bond length averages each kind of bond's median. The formation energy is from the elements' crystals and molecules, whose runs had their own cutoff and k-meshes, with no correction. The electrons' responses are plain r²SCAN's. The spectrum is of independent electrons on a finer mesh, with the empty bands raised by HSE06's shift. Tauc's line is fitted where α is 100,000 to 400,000 per cm. The index is at 1550 nm, from that spectrum alone. The index leaves out the defects' absorption, below the Tauc gap or under 0.25 eV in r²SCAN. A nearly gapless cell's index can be a fifth from the others'.", "check_against_measurements": {"summary": "Against measurements on chalcogenide films and glasses, this method's mean error, and its root-mean-square error in a change, were: density 3% low and 4% (32 cases, and 1 with no value); Young's modulus 14% low and 20% (32 cases); index 7% high and 11% (18 cases); dielectric constant κ 4% high and 24% (8 cases, and 2 with no value); Tauc gap 22% low and 29% (27 cases). Over amorphous materials of all sorts, they were 1% high and 2% for 50 bond lengths, and 1% high and 13% for 53 coordination numbers. Between like materials the Tauc gap did no better than predicting no change. There were too few cases to judge dielectric constant κ. No formation energy or thermal conductivity was compared.", "properties": {"density": {"bar": "met", "least_change_taken_as_resolved": "10%"}, "Young's modulus": {"bar": "missed, with an error in a change of 20%, against a bar of 13% and 44% for predicting no change", "least_change_taken_as_resolved": "22%"}, "refractive index": {"bar": "missed, with an error in a change of 11%, against a bar of 3.5% and 22% for predicting no change", "least_change_taken_as_resolved": "13%"}, "mean bond length": {"bar": "missed, with an error in a change of 2.7% among films, against a bar of 2% and 22% for predicting no change", "least_change_taken_as_resolved": "4%"}, "mean coordination number": {"bar": "missed, with an error in a change of 13% (15% among films), against a bar of 10% and 69% for predicting no change", "least_change_taken_as_resolved": "17%"}}, "failed": {"Tauc gap, between like materials": "an error in a change of 29%, against a bar of 9% and 24% for predicting no change"}}, "atoms_in_the_cell": {"As": 11, "Sb": 19, "Te": 70}, "density_g_per_cm3": 5.88, "youngs_modulus_gpa": 23.078, "mean_coordination": 2.6, "mean_bond_length_angstrom": 2.875, "formation_energy_ev_per_atom": 0.052, "refractive_index": 5.422, "tauc_gap_ev": 0.589, "bulk_modulus_gpa": 19.963, "shear_modulus_gpa": 8.826, "electronic_dielectric_constant": 25.92, "hse06_gap_between_levels_at_gamma_ev": 0.703, "failures": [], "structure_from_the_learned_potential": {"cubic_cell_side_angstrom": 14.927, "positions_angstrom": {"As": [[1.234, 8.471, 12.53], [4.952, 13.193, 0.401], [3.954, 9.949, 5.532], [0.045, 14.422, 9.917], [2.531, 11.769, 12.76], [13.253, 12.652, 9.357], [3.351, 7.331, 13.361], [4.809, 11.45, 13.596], [9.547, 11.751, 9.454], [1.367, 10.204, 14.329], [8.134, 6.117, 13.454]], "Sb": [[13.55, 1.202, 5.745], [1.178, 2.468, 2.145], [8.704, 11.98, 5.541], [4.282, 3.526, 11.722], [10.621, 5.171, 14.153], [11.689, 5.636, 10.298], [13.012, 5.724, 3.044], [2.43, 13.825, 1.104], [2.138, 6.335, 4.204], [5.574, 0.513, 14.028], [10.398, 5.866, 6.295], [8.786, 5.165, 2.751], [5.944, 6.36, 5.893], [6.079, 12.545, 11.449], [4.843, 0.943, 8.94], [1.634, 13.393, 5.165], [14.792, 9.834, 3.804], [11.652, 13.009, 3.145], [8.056, 13.535, 1.879]], "Te": [[11.134, 13.623, 10.588], [0.275, 7.535, 2.007], [12.648, 1.449, 12.981], [2.508, 11.417, 3.219], [14.417, 6.62, 13.478], [1.668, 8.56, 6.109], [0.807, 0.44, 7.481], [3.311, 10.242, 10.756], [0.199, 3.898, 4.503], [3.04, 5.489, 6.948], [0.808, 7.229, 9.584], [6.708, 1.078, 1.706], [5.325, 13.931, 5.723], [10.646, 6.982, 1.632], [7.939, 2.13, 6.183], [7.831, 9.773, 7.479], [2.574, 2.499, 9.634], [6.612, 9.515, 0.958], [14.33, 11.87, 6.159], [6.586, 2.655, 10.302], [9.661, 7.384, 9.275], [11.969, 1.765, 1.229], [13.378, 1.548, 10.228], [9.895, 10.716, 3.177], [13.542, 7.014, 6.247], [11.801, 3.762, 7.925], [3.341, 4.466, 1.643], [4.7, 7.811, 3.757], [1.804, 1.12, 14.076], [3.982, 2.985, 6.195], [13.952, 10.871, 11.27], [14.382, 14.9, 3.334], [8.289, 4.452, 7.679], [8.337, 7.418, 4.622], [11.926, 7.612, 12.579], [7.849, 14.178, 12.958], [14.513, 14.402, 13.61], [12.153, 13.782, 6.632], [10.296, 3.62, 11.623], [10.675, 13.899, 0.635], [11.912, 11.768, 13.039], [5.789, 3.803, 4.228], [9.206, 14.666, 4.196], [12.612, 9.805, 0.107], [10.838, 3.829, 4.312], [6.428, 8.715, 11.735], [6.182, 11.891, 4.101], [5.181, 8.773, 7.674], [13.554, 4.111, 0.764], [10.915, 10.631, 7.5], [1.308, 10.837, 8.934], [3.328, 0.745, 3.049], [9.117, 10.063, 0.07], [9.749, 0.763, 7.962], [7.123, 6.482, 10.107], [14.849, 4.773, 10.62], [7.962, 13.509, 8.212], [12.078, 8.87, 4.697], [14.586, 4.179, 7.814], [6.666, 6.654, 0.672], [9.373, 2.796, 0.457], [6.824, 3.956, 14.03], [13.876, 11.692, 1.705], [2.227, 5.036, 14.078], [8.809, 10.004, 12.152], [3.949, 6.151, 10.753], [3.192, 8.982, 0.795], [3.445, 12.367, 7.316], [13.316, 8.361, 8.759], [3.971, 14.377, 11.177]]}}, "structure_relaxed_by_dft": {"cubic_cell_side_angstrom": 15.049, "positions_angstrom": {"As": [[1.084, 8.204, 12.402], [4.984, 13.214, 0.229], [3.909, 9.882, 5.744], [14.992, 14.724, 9.933], [2.499, 11.713, 12.823], [13.241, 13.008, 9.29], [3.269, 7.221, 13.196], [4.729, 11.243, 13.81], [9.771, 11.715, 9.622], [1.051, 10.117, 14.069], [8.362, 6.215, 13.593]], "Sb": [[13.555, 1.503, 5.664], [1.211, 2.523, 2.212], [8.81, 11.852, 5.265], [4.36, 3.454, 11.895], [10.777, 5.076, 14.238], [11.81, 5.771, 10.361], [13.144, 5.456, 3.235], [2.538, 13.864, 1.17], [2.224, 6.412, 4.386], [5.374, 0.321, 13.705], [10.59, 5.743, 6.479], [8.84, 5.248, 2.701], [6.216, 6.349, 5.821], [6.129, 12.136, 11.628], [5.224, 0.731, 9.259], [1.855, 13.825, 5.354], [0.025, 10.242, 3.984], [11.83, 13.084, 3.01], [7.849, 13.627, 1.824]], "Te": [[11.12, 13.82, 10.639], [0.548, 7.854, 2.116], [12.677, 1.474, 13.184], [2.718, 11.872, 3.361], [14.513, 6.504, 13.712], [1.549, 8.654, 6.272], [0.589, 0.806, 7.569], [3.201, 10.321, 10.69], [0.307, 3.938, 4.759], [3.1, 5.645, 7.179], [0.65, 7.142, 9.759], [6.563, 1.183, 1.587], [5.569, 14.094, 5.886], [10.886, 6.867, 1.635], [8.293, 1.992, 6.009], [7.447, 10.064, 7.806], [2.943, 2.384, 9.565], [6.804, 9.643, 1.422], [14.571, 12.349, 6.126], [6.786, 2.546, 10.774], [9.739, 7.491, 9.183], [11.83, 1.511, 1.252], [13.455, 1.745, 10.448], [10.19, 10.722, 2.891], [13.521, 7.299, 6.474], [12.216, 3.701, 7.944], [3.46, 4.792, 1.737], [4.679, 8.068, 3.892], [1.72, 1.36, 14.33], [4.265, 3.13, 6.714], [14.061, 11.161, 11.165], [14.633, 0.121, 3.271], [8.213, 4.369, 7.482], [8.556, 7.422, 4.589], [11.932, 7.526, 12.778], [7.767, 14.022, 13.023], [14.658, 14.695, 13.777], [11.983, 14.255, 6.699], [10.331, 3.761, 11.573], [10.609, 14.025, 0.582], [11.99, 11.777, 13.084], [5.552, 4.016, 4.255], [9.256, 14.484, 4.189], [12.703, 9.938, 0.048], [11.043, 3.777, 4.272], [6.294, 8.311, 11.788], [6.16, 11.99, 4.09], [4.961, 8.861, 7.955], [13.851, 3.884, 0.968], [11.284, 10.778, 7.643], [1.275, 11.296, 8.883], [3.872, 0.748, 2.747], [9.092, 10.26, 0.021], [9.833, 0.719, 8.002], [7.371, 6.323, 10.05], [14.967, 4.586, 10.889], [7.958, 13.014, 8.103], [12.421, 9.093, 4.609], [14.994, 4.669, 8.017], [6.827, 6.763, 0.685], [9.32, 2.703, 0.422], [6.859, 4.146, 14.101], [14.086, 11.84, 1.584], [2.183, 5.053, 14.257], [8.434, 10.024, 12.223], [3.982, 6.058, 10.854], [2.698, 9.017, 0.754], [3.519, 12.825, 7.514], [13.224, 8.908, 8.922], [3.996, 14.226, 11.333]]}}, "run_times": ["melt and quench on a learned NEP in LAMMPS, and an anneal on PET-MAD-S 1.6, 6 runs (100 atoms): 1,207 to 1,820 s each on 4 vCPUs (AMD EPYC).", "r²SCAN+rVV10 relaxation in VASP, 6 runs (100 atoms): 884 to 2,157 s each on 16 vCPUs (AMD EPYC, Intel Xeon).", "r²SCAN response to a field in VASP, with no result, 3 runs: 72 to 135 s each on 16 vCPUs (AMD EPYC, Intel Xeon).", "r²SCAN+rVV10 elastic constants in VASP, 6 runs (100 atoms): 1,162 to 1,923 s each on 16 vCPUs (AMD EPYC, Intel Xeon).", "HSE06 levels in VASP, 4 runs (100 atoms): 169 to 274 s each on 16 vCPUs (AMD EPYC, Intel Xeon).", "r²SCAN optical spectrum in VASP, 4 runs (100 atoms): 413 to 998 s each on 16 vCPUs (AMD EPYC, Intel Xeon).", "r²SCAN response to a field in VASP (100 atoms): 6,310 s on 16 vCPUs (AMD EPYC).", "r²SCAN+rVV10 force constants in VASP (100 atoms): 940 s on 16 vCPUs (AMD EPYC)."]}